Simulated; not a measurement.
{"formula": "V6W3Mo", "space_group": "P2_1/m", "property": "Bader charges", "method": {"name": "r²SCAN, with Bader's analysis of the density", "program": "our DFT code", "known_error": "In our tests on over 100 crystals, our DFT code's and VASP's mean charges of an element differed by 0.01 e in the median, and by about 0.3 e at most, in perchlorates, where our DFT code's match a calculation with all the electrons."}, "notes": ["Sites are numbered by element in the order of the structure's list, and are given only where an element's atoms differ by 0.05 e or more.", "A Bader charge is not an oxidation state: in a salt it's usually smaller, and in an alloy it also counts how the atoms share the space.", "Our own script averages the atoms' charges, and gives any maximum of the density on a bond between two like atoms of a non-metal or metalloid to those atoms.", "Electrons between the atoms, as in an electride, count as an atom's unless the density has a maximum there.", "The values leave out spin–orbit coupling.", "The remaining notes are on the crystal's structure and ground state.", "r²SCAN can give a metal moments that are too large, or that the real one lacks, and can choose the wrong order."], "values": {"mean_charges_e": {"V": 0.6, "W": -0.93, "Mo": -0.79}, "charges_of_unlike_sites_e": {"V1": 0.54, "V2": 0.47, "V3": 0.64, "V4": 0.68, "V5": 0.6, "V6": 0.64, "W1": -0.78, "W2": -0.89, "W3": -1.11}, "mean_basin_volumes_Å3": {"V": 11.0, "W": 19.4, "Mo": 18.4}}, "structure": {"cell": {"a": 7.486, "b": 4.31, "c": 9.172, "beta": 105.86}, "sites": [["V", "2e", 0.0493, 0.25, 0.3994], ["V", "2e", 0.15, 0.25, 0.6981], ["V", "2e", 0.2484, 0.25, 0.9999], ["V", "2e", 0.4496, 0.25, 0.5996], ["V", "2e", 0.6514, 0.25, 0.2001], ["V", "2e", 0.8511, 0.25, 0.8007], ["W", "2e", 0.3507, 0.25, 0.3012], ["W", "2e", 0.5463, 0.25, 0.8982], ["W", "2e", 0.7542, 0.25, 0.499], ["Mo", "2e", 0.9484, 0.25, 0.1029]], "relaxed_in": "r²SCAN", "starting_structure": "a calculated one from the Alexandria database"}, "ground_state": {"method": "r²SCAN", "program": "our DFT code", "energy_above_hull_meV_per_atom": 6, "magnetic_order": "ferromagnetic"}, "run_times": {"this_property": ["Our DFT code, r²SCAN single point with Bader charges (20 atoms, 336 k-points, spin-polarised): 2.4 min on 16 vCPUs (AMD EPYC)."]}}